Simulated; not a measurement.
{"compound": "In(C9H11F6N2O)(Me)2", "formula": "C11H17F6InN2O", "g_per_mol": 422.1, "ligands_with_charges_guessed_from_their_bond_lengths": {"C9H11F6N2O": "CN(C)CCN=C(C=C([O-])C(F)(F)F)C(F)(F)F, bound by 2 N and 1 O", "Me": "[CH3-], bound by 1 C"}, "crystal": "The start is a measured structure (at 173 K, Tsung-Yi Chou et al., 2003, doi:10.1021/ic034588x; COD 4314281). Some of its sites were disordered, and only one of each was kept. As it's used here, it's in P2_1/c and is made of molecules, with 4 C11H17F6InN2O in a primitive cell.", "method": "Plane-wave PAW DFT in VASP 6.6.1, at 520 eV, without spin–orbit coupling. rev-vdW-DF2 relaxed the crystal, with its cell and in its starting symmetry unless a mode at Γ proved clearly unstable, and the free molecule. r²SCAN-D4, r²SCAN+rVV10 and, in all but the dearest crystals, PBE0-D4 are single points on those structures. The compound is taken to stay this crystal and to evaporate whole: melting, other crystal forms, the loss of a ligand and decomposition weren't calculated, so a value doesn't show that it can be sublimed. Each molecule is in a cube that keeps it over 9 Å from its images, with a dipole correction. The crystal's k-mesh is 2×2×2 for its energies, in a primitive cell of 10.5×11.0×13.6 Å, and repeats over at least 10.5 Å for its relaxation. PBE0's exact exchange is cut off at 7 Å in both phases. No larger or smaller molecule was tried in the vapour. Every method shares rev-vdW-DF2's harmonic vibrations. The crystal has no thermal expansion or disorder, which overstates the entropy of sublimation and the pressure. The gas is ideal, with one conformer and any mirror image. Above its melting point the real pressure is the liquid's, which is lower. The vibrations come from finite differences, of 0.015 Å in the gas and 0.015 Å in the crystal, in a cell of 152 atoms at one k-point, with Phonopy and no dipole–dipole correction. Imaginary modes count as real, and none as under 8 cm⁻¹. By our own approximation, each group that can turn has a weak further spring, so that its entropy tends to a free rotor's and doesn't grow without limit.", "known_errors": ["In a check against measurements, rev-vdW-DF2 met our marks for enthalpies and temperatures, but missed our mark for changes between like compounds. They're mostly halides, carbonyls, cyclopentadienyls and β-diketonates, with no amide or alkoxide. Some vibrations, single points and gases' shapes were redone after its first scores.", "On 69 measured crystals the enthalpy's mean error was 13% in rev-vdW-DF2, 13% in r²SCAN-D4, 19% in r²SCAN+rVV10 and 11% in PBE0-D4, with biases of +8%, +3%, +17% and +3%. Part of that is the measurements', as two of one compound differ by 13% on average, in the 39 that have several. In rev-vdW-DF2 the change between 92 like pairs was off by 14 kJ/mol (81% of its mean size), with the right sign in 40 of the 53 changes of 10 kJ/mol or more.", "On 29, the kelvins at which a measured pressure is reached were off by 8%, 12%, 8% and 12%, in that order of methods, and the pressures by a mean 1.0, 1.6, 1.0 and 1.7 powers of ten. For the 16 metal-organics, hypothetical packings included, log10 of the calculated pressure over the measured one averaged +1.2, +1.9, +0.1 and +2.4, and 9 M(acac)3's entropies of sublimation were 12 to 20% too high, which r²SCAN+rVV10's high enthalpies offset.", "Hypothetical packings were off by 24% in 25 enthalpies and 15% in 6 temperatures, in rev-vdW-DF2. The worst temperature, ZrBr4's, was off by -44%.", "A second DFT program, our DFT code, repeated 44 early crystals' static energies on the same structures. It differed by a mean 1.5% in r²SCAN+rVV10, but was always lower in rev-vdW-DF2: by 4 to 7% for compounds with carbon, and by up to 18% for halides.", "In small crystals, 680 eV (six tested) or finer grids (five) moved the static energies by 0.6% at most. Another 3 Å on the least vacuum and the mesh's least repeat (eleven) moved them by up to 0.3%, or 2% in SbI3. A larger cell for the vibrations moved six crystals' entropies by up to 1.6%, and their lowest optical modes by up to 7%, but in 39 whose first cell had forces of over 0.04 eV/Å it moved the entropy by up to 6%, and in 17 of those a low mode by 10 to 58%. ", "For a random 30 early molecules of over 35 atoms, a longer search of the gas's shapes, from another seed, gained at most 0.6 kJ/mol (0.3% of the static energy). "], "spin": {"net_unpaired_electrons": "0", "about": "No other spin of the crystal's own molecule was calculated."}, "sublimation": [{"change": "In(C9H11F6N2O)(Me)2, crystal → In(C9H11F6N2O)(Me)2, gas", "static_energy_kJ_per_mol": {"rev-vdW-DF2": 110.2, "r²SCAN-D4": 105.1, "r²SCAN+rVV10": 122.9, "PBE0-D4": 96.7, "range": "26.2 kJ/mol, 24% of their mean size"}, "enthalpy_at_298_K_kJ_per_mol": {"rev-vdW-DF2": 104.4, "r²SCAN-D4": 99.2, "r²SCAN+rVV10": 117.0, "PBE0-D4": 90.8, "range": "26.2 kJ/mol, 25% of their mean size"}, "entropy_at_298_K_and_1_bar_J_per_mol_K": 233, "zero_point_change_kJ_per_mol": -4.1}], "vapour_pressure_over_the_crystal": {"°C": [25, 50, 100, 150], "log10_Pa": {"r²SCAN-D4": [-0.2, 3.3, 4.9], "r²SCAN+rVV10": [-3.3, -1.7, 0.8, 2.7], "PBE0-D4": [1.3, 2.5, 4.5, 5.9]}, "K_at_which_it_is_133_Pa_(1_Torr)": {"rev-vdW-DF2": 362, "r²SCAN-D4": 344, "r²SCAN+rVV10": 407, "PBE0-D4": 315, "range": "92 K, 26% of their mean size"}}, "parts_of_the_first_static_energy_kJ_per_mol": {"parting_the_rigid_molecules_in_rev-vdW-DF2": 117.6, "their_relaxing_in_the_gas_in_rev-vdW-DF2": -7.4, "the_D4_term_of_r²SCAN-D4": 58.5, "the_D4_term_of_PBE0-D4": 93.6}, "in_rev-vdW-DF2": {"mean_bonds_Å": {"measured": {"In–O": 2.251, "In–N": 2.375, "In–C": 2.142}, "relaxed_crystal": {"In–O": 2.323, "In–N": 2.404, "In–C": 2.171}, "gas": {"In–O": 2.292, "In–N": 2.438, "In–C": 2.164}}, "crystal": {"density_g_per_cm3": 1.809, "short_contacts_between_molecules_Å": {"O···H": 2.45, "F···H": 2.43, "F···C": 3.04, "In···C": 3.74}, "lowest_optical_modes_at_Γ_cm-1": "10 18 18 23 23 25 29 29 33 36 37 37", "space_group": "P2_1/c", "hall_symbol": "-P 2ybc", "cell_Å_and_degrees": [10.457, 10.987, 15.974, 90.0, 122.391, 90.0], "fractional_sites": "In 0.1166 0.8948 0.8728; F 0.2030 0.3310 0.9387; F 0.3530 0.2953 0.8848; F 0.4497 0.3300 0.0429; F 0.4139 0.8931 0.2514; F 0.6104 0.8760 0.2368; F 0.5471 0.0530 0.2664; O 0.2395 0.0790 0.8936; N 0.3077 0.8792 0.0418; N 0.0840 0.6936 0.9256; C 0.3925 0.0917 0.0718; C 0.3210 0.1352 0.9751; C 0.3870 0.9702 0.1003; C 0.3344 0.2727 0.9614; C 0.4888 0.9482 0.2135; C 0.3142 0.7582 0.0833; C 0.0231 0.6071 0.8425; C 0.9840 0.6971 0.9642; C 0.2412 0.6620 0.0026; C 0.1841 0.8235 0.7753; C 0.9161 0.9769 0.8572; H 0.4604 0.1563 0.1307; H 0.4318 0.7302 0.1363; H 0.2567 0.7603 0.1245; H 0.0122 0.5150 0.8663; H 0.0997 0.6017 0.8153; H 0.9110 0.6372 0.7815; H 0.9840 0.6083 0.9971; H 0.8678 0.7176 0.9031; H 0.0197 0.7681 0.0210; H 0.2462 0.5730 0.0371; H 0.3049 0.6525 0.9659; H 0.2259 0.8994 0.7516; H 0.0857 0.7817 0.7098; H 0.2744 0.7551 0.8130; H 0.8137 0.9387 0.7920; H 0.9177 0.0757 0.8466; H 0.9110 0.9600 0.9232"}, "gas": {"In(C9H11F6N2O)(Me)2": {"search": "The learned potential OrbMol-v2 relaxed 16 shaken starts, with any groups turned, and no other isomer tried. DFT relaxed the shape that it has in the crystal's start, and the potential's lowest. They ended within 0.3 kJ/mol.", "ligand_atoms_at_bonding_distance": "In has 2 C and 2 N and 1 O", "dipole_D": 7.71, "symmetry_within_0.3_Å": {"symmetry_number": 1, "is_chiral": true}, "lowest_modes_cm-1": "18 26 36 42 59 72 89 93 100 111 118 123", "structure_Å": "In 0.984 0.717 1.098; F -1.077 3.429 -2.058; F -2.985 3.045 -1.039; F -2.534 2.040 -2.937; F -1.867 -3.297 -0.775; F -1.866 -2.268 -2.700; F 0.007 -3.073 -1.917; O -0.851 1.729 0.170; N -0.194 -1.152 0.327; N 2.212 -1.388 1.798; C -1.304 0.049 -1.486; C -1.316 1.334 -0.943; C -0.844 -1.112 -0.820; C -1.989 2.458 -1.757; C -1.154 -2.431 -1.557; C 0.101 -2.424 0.996; C 3.060 -1.131 2.968; C 3.005 -1.978 0.711; C 1.055 -2.216 2.166; C 0.423 1.267 3.113; C 2.325 1.228 -0.522; H -1.764 -0.082 -2.459; H -0.826 -2.870 1.395; H 0.527 -3.163 0.299; H 2.458 -0.684 3.770; H 3.863 -0.432 2.696; H 3.520 -2.067 3.347; H 3.390 -2.980 0.991; H 3.857 -1.321 0.492; H 2.401 -2.069 -0.201; H 1.377 -3.210 2.544; H 0.536 -1.700 2.991; H -0.184 0.478 3.580; H -0.190 2.175 3.041; H 1.293 1.475 3.751; H 2.087 2.238 -0.882; H 2.185 0.518 -1.350; H 3.378 1.204 -0.207"}}}, "run_times": ["r²SCAN single point on a molecule, to choose its spin, in VASP (38 atoms): 54 s on 16 vCPUs (AMD EPYC).", "rev-vdW-DF2 relaxation of a crystal and its cell in VASP (152 atoms): 1,387 s on 16 vCPUs (AMD EPYC).", "rev-vdW-DF2 force constants of a crystal by finite differences in VASP, 3 runs (152 atoms): 4,995 to 5,295 s each on 16 vCPUs (AMD EPYC).", "phonons and free energies from the force constants, in Phonopy (152 atoms): 8 s on 4 vCPUs (AMD EPYC).", "single points on a crystal, up to r²SCAN+rVV10, in VASP (152 atoms): 925 s on 16 vCPUs (AMD EPYC).", "single points on a crystal, up to PBE0, in VASP (152 atoms): 7,365 s on 32 vCPUs (Intel Xeon).", "rev-vdW-DF2 single point on a molecule in its crystal's shape, in VASP (38 atoms): 84 s on 16 vCPUs (Intel Xeon).", "a search of a molecule's shapes, with the learned potential OrbMol-v2 (38 atoms): 54 s on 8 vCPUs (AMD EPYC).", "rev-vdW-DF2 relaxation of a molecule in VASP, 2 runs (38 atoms): 939 to 1,336 s each on 16 vCPUs (AMD EPYC, Intel Xeon).", "rev-vdW-DF2 force constants of a molecule by finite differences in VASP, 5 runs (38 atoms): 1,972 to 3,927 s each on 16 vCPUs (AMD EPYC, Intel Xeon).", "single points on a molecule, up to r²SCAN+rVV10, in VASP (38 atoms): 409 s on 16 vCPUs (AMD EPYC).", "single points on a molecule, up to PBE0, in VASP (38 atoms): 397 s on 16 vCPUs (AMD EPYC)."]}